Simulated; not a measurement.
{"formula": "Na3Fe3(PO4)4", "space_group": "C2/c", "property": "electric field gradients and quadrupole couplings", "method": {"name": "r²SCAN+U (U = 2.5 eV on Fe)", "program": "dft", "known_error": "In our tests on 74 crystals, none a known magnet or with a U, 83 quadrupole couplings lay typically 10% from the measured ones, but small ones can be far off, and in four salts with nearly degenerate d orbitals Fe's Mössbauer splittings were mostly 1.6 to 3 times too large."}, "notes": ["The gradients are for atoms at rest. Vzz is the tensor's principal value of largest size. A coupling is the size of eQVzz/h, for the isotope's tabulated quadrupole moment Q (Stone, IAEA, INDC(NDS)-0833, 2021). A site's number counts its element's sites in the structure's order.", "The remaining notes are on the crystal's structure and ground state.", "A non-collinear magnetic order, of which none was calculated, may be lower.", "In our tests on oxides, the gap in r²SCAN with a U missed measured ones by 0.5 eV on average, and was about as often too wide as too narrow.", "r²SCAN+U can choose the wrong magnetic order, or give one to a crystal that really has none."], "caution": "Some of these results are doubtful; see the notes after them.", "structure": {"cell": {"a": 19.561, "b": 6.408, "c": 10.613, "beta": 91.73}, "sites": [["Na", "4e", 0, 0.6276, 0.25], ["Na", "8f", 0.0829, 0.1375, 0.471], ["Fe", "4c", 0.25, 0.25, 0], ["Fe", "8f", 0.156, 0.4754, 0.2479], ["P", "8f", 0.0867, 0.3399, 0.9905], ["P", "8f", 0.2019, 0.0214, 0.7425], ["O", "8f", 0.0249, 0.2088, 0.9581], ["O", "8f", 0.0832, 0.4549, 0.1187], ["O", "8f", 0.0948, 0.4881, 0.3878], ["O", "8f", 0.1513, 0.2008, 0.9934], ["O", "8f", 0.1577, 0.2116, 0.7136], ["O", "8f", 0.1574, 0.1644, 0.2744], ["O", "8f", 0.2436, 0.4433, 0.1467], ["O", "8f", 0.2463, 0.4805, 0.8647]], "relaxed_in": "r²SCAN+U (U = 2.5 eV on Fe)", "starting_structure": "a measured one from the Crystallography Open Database"}, "values": {"sites": {"Na1": {"Vzz_1e21_V_per_m2": -1.25, "asymmetry": 0.3, "Vzz_axis": "at 57° to its shortest bond (to O)", "isotope": "23Na", "quadrupole_coupling_size_MHz": 3.14, "highest_NQR_line_MHz": 1.59}, "Na2": {"Vzz_1e21_V_per_m2": 1.45, "asymmetry": 0.21, "Vzz_axis": "at 88° to its shortest bond (to O)", "isotope": "23Na", "quadrupole_coupling_size_MHz": 3.65, "highest_NQR_line_MHz": 1.84}, "Fe1": {"Vzz_1e21_V_per_m2": 5.79, "asymmetry": 0.56}, "Fe2": {"Vzz_1e21_V_per_m2": -1.56, "asymmetry": 0.72}, "P1": {"Vzz_1e21_V_per_m2": -3.23, "asymmetry": 0.18}, "P2": {"Vzz_1e21_V_per_m2": 3.0, "asymmetry": 0.82}, "O1": {"Vzz_1e21_V_per_m2": 7.75, "asymmetry": 0.07, "isotope": "17O", "quadrupole_coupling_size_MHz": 4.79, "highest_NQR_line_MHz": 1.44}, "O2": {"Vzz_1e21_V_per_m2": 9.09, "asymmetry": 0.43, "isotope": "17O", "quadrupole_coupling_size_MHz": 5.63, "highest_NQR_line_MHz": 1.63}, "O3": {"Vzz_1e21_V_per_m2": 8.68, "asymmetry": 0.31, "isotope": "17O", "quadrupole_coupling_size_MHz": 5.37, "highest_NQR_line_MHz": 1.58}, "O4": {"Vzz_1e21_V_per_m2": 8.86, "asymmetry": 0.44, "isotope": "17O", "quadrupole_coupling_size_MHz": 5.48, "highest_NQR_line_MHz": 1.59}, "O5": {"Vzz_1e21_V_per_m2": 9.6, "asymmetry": 0.33, "isotope": "17O", "quadrupole_coupling_size_MHz": 5.94, "highest_NQR_line_MHz": 1.75}, "O6": {"Vzz_1e21_V_per_m2": 9.43, "asymmetry": 0.34, "isotope": "17O", "quadrupole_coupling_size_MHz": 5.84, "highest_NQR_line_MHz": 1.71}, "O7": {"Vzz_1e21_V_per_m2": 8.37, "asymmetry": 0.87, "isotope": "17O", "quadrupole_coupling_size_MHz": 5.18, "highest_NQR_line_MHz": 1.4}, "O8": {"Vzz_1e21_V_per_m2": 8.68, "asymmetry": 0.68, "isotope": "17O", "quadrupole_coupling_size_MHz": 5.37, "highest_NQR_line_MHz": 1.5}}}, "ground_state": {"method": "r²SCAN+U", "program": "dft", "energy_above_hull_meV_per_atom": 0, "magnetic_order": "antiferromagnetic"}, "notes_on_the_results": {"notes": ["The gradients are those of the magnetic state, whose order, uneven filling of the orbitals or slight distortion can give a site a gradient or an asymmetry that the structure's symmetry forbids. Where it makes a site's atoms differ, the largest is given. Vzz runs from −1.56 to −1.44 at Fe2. An NQR line leaves out the hyperfine field of that order, which would split it.", "Where the asymmetry is near 1, Vzz's sign and axis say little."]}, "run_times": {"this_property": ["r²SCAN+U single point with electric field gradients (104 atoms, 36 k-points, spin-polarised): 14 min on 16 vCPUs (AMD EPYC)."]}}